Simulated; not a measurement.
{"formula": "Ti5Mn4In", "space_group": "P4/mmm", "property": "Bader charges", "method": {"name": "r²SCAN, with Bader's analysis of the density", "program": "our DFT code", "known_error": "In our tests on over 100 crystals, our DFT code's and VASP's mean charges of an element differed by 0.01 e in the median, and by about 0.3 e at most, in perchlorates, where our DFT code's match a calculation with all the electrons."}, "notes": ["Sites are numbered by element in the order of the structure's list, and are given only where an element's atoms differ by 0.05 e or more.", "A Bader charge is not an oxidation state: in a salt it's usually smaller, and in an alloy it also counts how the atoms share the space.", "Our own script averages the atoms' charges, and gives any maximum of the density on a bond between two like atoms of a non-metal or metalloid to those atoms.", "Electrons between the atoms, as in an electride, count as an atom's unless the density has a maximum there.", "The remaining notes are on the crystal's structure and ground state.", "r²SCAN can give a metal moments that are too large, or that the real one lacks, and can choose the wrong order."], "caution": "The crystal's structure or ground state is in some doubt; see the notes after the results.", "values": {"mean_charges_e": {"Ti": 1.09, "Mn": -1.16, "In": -0.8}, "charges_of_unlike_sites_e": {"Ti1": 1.06, "Ti2": 1.15, "Ti3": 1.05, "Mn1": -1.05, "Mn2": -1.28}, "mean_basin_volumes_Å3": {"Ti": 10.9, "Mn": 17.4, "In": 23.2}}, "structure": {"cell": {"a": 3.052, "c": 15.793}, "sites": [["Ti", "1a", 0, 0, 0], ["Ti", "2g", 0, 0, 0.1944], ["Ti", "2g", 0, 0, 0.3722], ["Mn", "2h", 0.5, 0.5, 0.0945], ["Mn", "2h", 0.5, 0.5, 0.2889], ["In", "1d", 0.5, 0.5, 0.5]], "relaxed_in": "r²SCAN", "starting_structure": "a calculated one from the Open Quantum Materials Database"}, "ground_state": {"method": "r²SCAN", "program": "our DFT code", "energy_above_hull_meV_per_atom": 28, "magnetic_order": "ferrimagnetic", "kind_of_order_is_decided_in_this_method": false}, "notes_on_the_results": {"notes": ["The remaining notes are on the crystal's structure and ground state.", "The magnetic order is undecided, since the lowest states are too close to rank with confidence."]}, "run_times": {"this_property": ["Our DFT code, r²SCAN single point with Bader charges (10 atoms, 576 k-points, spin-polarised): 2.0 min on 4 vCPUs (AMD EPYC)."]}}